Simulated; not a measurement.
{"fragment": "SiH2Cl2", "formula": "SiH2Cl2", "covered_by": "Br*, 12 in the cell, or 7.9 a nm²", "face": "TaSi₂(10-12)", "about": "Part of a network of reactions for the thermal atomic layer deposition of TaSi2 on itself. The slab was cut from the crystal at rev-vdW-DF2's lattice (a = 4.800, c = 6.586 Å), and is 7.6 Å thick, with its lowest 52% of atoms held and Si outermost. In rev-vdW-DF2 it had the lowest surface energy of 24 endings of 6 low-index faces that aren't polar, each in its smallest cell, at chemical potentials midway between those of the film's equilibria with its two neighbouring solids. In rev-vdW-DF2's tests of this slab with Cl, CO and an adatom, a finer k-mesh than the energies' moved an energy of adsorption by up to 0.009 eV (0.6%), a wider cell (where the site was the same) by 0.01 eV (0.7%), and more held layers by 0.06 eV (3.8%), where the percentages are of those energies' mean size.", "method": "Plane-wave PAW DFT in our DFT code. rev-vdW-DF2 made the structures and vibrations, from starts that learned potentials proposed, and r²SCAN+rVV10, optB88-vdW and RPBE are single points on those structures. optB88-vdW is close kin to rev-vdW-DF2, so their agreement shows little. RPBE has no dispersion, so it binds large fragments too weakly, to the slab and to each other. A star marks what is adsorbed. Energies are electronic, with no zero-point energy unless they say so. PET-MAD ran with D3 dispersion. The slab is Ta27Si60, with its lowest 45 atoms held, in a cell of 1.53 nm² by 27.5 Å, with a dipole correction. Its k-mesh is 2×2 shifted for structures and 3×3 shifted for energies, which are extrapolated from a Gaussian smearing of 0.2 eV. Each energy had a search for lower electronic states. rev-vdW-DF2's also tested for a magnet, and the other methods have spin only where it found one. In a bond or a structure the slab's atoms are marked (s) and the layer's (l), and z is from the slab's highest atom under the layer alone. Atoms count as bonded within 1.22 times the sum of their covalent radii plus 0.1 Å, and hollows of different stacking aren't told apart. Wavenumbers are with the slab held still, so by the reduced mass the stretch of a bond to one of its atoms is too low, by up to about half where that atom is much the lighter. The layer is held still too, so the stretch of a heavy atom's bond to one of its light atoms can be several times too low. The layer's copies are spectators, and whatever the equation names is added to them. Every structure has that same count, which stay whole on the slab but are arranged anew, and its energy is taken against the layer alone, as its own search arranged it, which needn't be the lowest way. What is added can squeeze the spectators into the rest of a small cell, which can cost more than on a wide face at this coverage. Only a metal atom that is added, bare or in a complex, may bond to spectators, and not if one of its ligands is their like. Any other bond to one counts as another species, and so as another step. Whether such a layer would form, or last at a process's temperature, isn't tested here.", "the_layer_alone_in_rev-vdW-DF2": {"copies_by_their_bonds": {"Br to 1 Si and 1 Ta": 6, "Br to 1 Si": 5, "Br to 1 Ta": 1}, "it_rebuilds_the_face": "It moves atoms of the slab by up to about 1.4 Å."}, "known_errors": ["Against 9 binding energies of H, O and small molecules on Ru, Rh and Ir, derived from measurements, the mean absolute error was 0.33 eV (29% of the mean size) in rev-vdW-DF2, 0.49 (43%) in r²SCAN+rVV10, 0.33 (29%) in optB88-vdW and 0.29 (25%) in RPBE. In rev-vdW-DF2, all of them were too strong. RPBE's error is mostly that of NH₃ and two alkanes, which it binds too weakly or not at all. In rev-vdW-DF2, 7 differences between them of over 0.2 eV (0.61 on average) were 25% off, and 100% had the right sign. So rev-vdW-DF2 missed our pass mark (0.2 eV and 25%, with differences under 50% off and 85% right in sign). Trends between faces are barely tested. No measured case had a halogen, a precursor or a large ligand, or was on Mo or a compound.", "That check is of clean faces. Among spectators only two values were checked, water's binding among O on Ru and CO's barrier to burning among O on Rh (with 0.44 of a layer, against the measured 0.5), and the mean absolute error was 0.18 eV (20% of the mean size) in rev-vdW-DF2, 0.33 (37%) in r²SCAN+rVV10, 0.18 (21%) in optB88-vdW and 0.27 (30%) in RPBE. These are too few for a pass.", "A lower arrangement may exist. A fragment that is no step's reactant has seldom had such a start.", "Of 161 random states and tops on covered faces, a search twice as long from another seed found one lower by over 0.1 eV for 29 (18%), by 1.12 eV at most, and only a higher one for 25. It found one for 1 of the 2 that had none.", "In 14 random cases with no spin in the narrower cells, VASP's r²SCAN+rVV10 gave the saddles' heights over their two ends within 0.008 eV of this program's on average (1.0% of their mean size), and 0.04 eV at worst."], "search": "The learned potential PET-MAD relaxed 112 starts, and then 144 changes to the lowest. The starts brought the free molecule down onto the layer or into a hole in it, or took its poses from the clean face, so a lower form may lie behind a barrier. Some were set aside, as one of the slab's atoms left its site (16 starts); it bonded to a spectator (7 starts); it broke up (5 starts); two spectators came within bonding distance (1 start); a spectator rose out of contact with the slab (1 start). Another learned potential relaxed the lowest again. DFT relaxed 5 of the proposed structures.", "reaction": "SiH2Cl2(g) → SiH2Cl2*", "its_energy_eV": {"covered": {"rev-vdW-DF2": -0.32, "r²SCAN+rVV10": -0.33, "optB88-vdW": -0.43, "RPBE": 0.15, "range": "0.58 eV, 189% of their mean size (0.11 eV without RPBE)", "signs": "differ, but only by RPBE's"}, "clean": {"rev-vdW-DF2": -0.88, "r²SCAN+rVV10": -0.91, "optB88-vdW": -0.73, "RPBE": 0.03}}, "rise_from_the_clean_face_eV": {"rev-vdW-DF2": 0.56, "r²SCAN+rVV10": 0.58, "optB88-vdW": 0.3, "RPBE": 0.13, "range": "0.45 eV, 115% of their mean size (0.28 eV without RPBE)", "signs": "agree"}, "entrance": "PET-MAD pressed the molecule through the layer onto the slab and lifted it off in several ways, and DFT relaxed only the highest point of the lowest one or two, with the height of its centre held and springs that keep its bonds from stretching far, which can raise it. A point whose layer then moved by over 0.8 Å is passed over, so the easiest way in may be lower. It lay 4.1 Å from the slab, and at 1.12 eV against the free molecule in rev-vdW-DF2. It was still 1.5 Å above the layer there, so that energy probably comes from bending the molecule or rearranging the layer, which weren't told apart. It may be a real cost of getting ready to bind, or may be the search's. The layer moved by up to 0.7 Å in that relaxation, so a point further in may lie higher.", "in_rev-vdW-DF2": {"bonded": "it lies clear of the slab", "bonded_on_the_clean_face": "Si to 1 Si and 2 Ta; H to 1 Ta (×2)", "bonds_to_the_slab_Å": "none, and the nearest contact is 5.12 Å", "own_bonds_Å": {"Cl1–Si2": 2.06, "Si2–H3": 1.48, "Si2–H4": 1.48, "Si2–Cl5": 2.06}, "bader_charge_e": -0.0, "bader_charges_e": {"Cl1": -0.75, "Si2": 2.75, "H3": -0.63, "H4": -0.63, "Cl5": -0.75}, "work_function_eV": {"the_layer_alone": 5.26, "with_it": 5.14}, "wavenumbers_cm-1": "9 23 27 39 43 72 177 498 550 577 682 834 923 2199 2218", "to_the_nearest_spectators_Å": ["Cl5–Br(l) 3.75", "Cl5–Br(l) 3.83", "Cl1–Br(l) 3.90"], "structure_Å": "Cl1 0.00 0.00 4.64; Si2 -0.04 -2.04 4.92; H3 -1.19 -2.60 4.18; H4 -0.09 -2.30 6.38; Cl5 1.69 -2.87 4.17; Br(l) 1.29 -2.45 0.47; Br(l) 4.59 -2.34 1.73; Br(l) -0.35 2.21 1.45"}, "notes": ["SiH2Cl2* is bound differently on the clean face (Si to 1 Si and 2 Ta; H to 1 Ta (×2)), so the two faces' values are of unlike states."], "doubts": ["Some of these results are doubtful; see the notes after them."], "notes_on_the_results": {"doubts": ["SiH2Cl2*, with the layer, moves an atom of the slab by about 1.36 Å, so it doesn't simply lie on the face as that was cut.", "In rev-vdW-DF2 2 of 5 starts of SiH2Cl2* didn't stay as they were. The lowest of those became SiHCl2* + H*, 1.30 eV above the given state, which may be short-lived.", "On PET-MAD 19 of 112 starts of SiH2Cl2* broke up, so it may split where it reaches the slab, as most of those starts put it in a ready hole in the layer. Its state is only the lowest that stayed whole.", "In rev-vdW-DF2 2 of 4 starts of SiH2Cl2* on the clean face didn't stay as they were. The lowest of those became SiHCl2* + H*, 0.06 eV above the given state, which may be short-lived."]}, "run_times": ["a search for a fragment's layers with the learned potential PET-MAD (109 atoms): 3,110 s on 16 vCPUs (AMD EPYC).", "anneals by molecular dynamics, and relaxations with a learned potential, and not DFT (99 atoms): 97 s on one shared H100.", "relaxations with a learned potential, and not DFT, 2 runs (99 to 104 atoms): 2 to 3 s each on one shared H100.", "rev-vdW-DF2 relaxation of a slab in our DFT code, 10 runs (99 to 104 atoms): 123 to 373 s each on 16 vCPUs (AMD EPYC, Intel Xeon).", "rev-vdW-DF2 single point on a slab in our DFT code, with a search for lower electronic states, 5 runs (99 to 104 atoms): 35 to 1,154 s each on 16 vCPUs (AMD EPYC, Intel Xeon).", "a search for a fragment's poses with the learned potential PET-MAD (92 atoms): 640 s on 16 vCPUs (AMD EPYC).", "a search for a fragment's poses among spectators with the learned potential PET-MAD (104 atoms): 2,076 s on 16 vCPUs (Intel Xeon).", "r²SCAN+rVV10 single point on a slab in our DFT code, with a search for lower electronic states, 3 runs (99 to 104 atoms): 499 to 790 s each on 16 vCPUs (Intel Xeon).", "optB88-vdW single point on a slab in our DFT code, with a search for lower electronic states, 3 runs (99 to 104 atoms): 145 to 430 s each on 16 vCPUs (Intel Xeon).", "RPBE single point on a slab in our DFT code, with a search for lower electronic states, 3 runs (99 to 104 atoms): 66 to 253 s each on 16 vCPUs (AMD EPYC, Intel Xeon).", "rev-vdW-DF2 force constants of an adsorbate by finite differences in our DFT code (104 atoms): 892 s on 16 vCPUs (AMD EPYC).", "rev-vdW-DF2 relaxation with a molecule's height held in our DFT code, with the learned potential PET-MAD choosing the steps, 2 runs (104 atoms): 252 to 885 s each on 16 vCPUs (AMD EPYC, Intel Xeon)."]}